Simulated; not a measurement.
{"formula": "Mg4RuIrSi2", "space_group": "P-6m2", "property": "Mössbauer parameters", "of": {"nucleus": "193Ir"}, "method": {"name": "r²SCAN", "program": "dft", "known_error": "These runs use's own PAW data, which differ from the ground state's."}, "notes": ["Spin–orbit coupling is left out, which can move the gradients at and beside Ir. In our tests it moved some heavy elements' by next to nothing, and Bi's in Bi₂Se₃ by over half."], "structure": {"cell": {"a": 4.144, "c": 9.018}, "sites": [["Mg", "2g", 0, 0, 0.3343], ["Mg", "2h", "1/3", "2/3", 0.1665], ["Ru", "1a", 0, 0, 0], ["Ir", "1d", "1/3", "2/3", 0.5], ["Si", "1e", "2/3", "1/3", 0], ["Si", "1f", "2/3", "1/3", 0.5]], "relaxed_in": "r²SCAN", "starting_structure": "a calculated one from the Open Quantum Materials Database"}, "values": {"sites": {"Ir": {"isomer_shift_mm_per_s": 0.82, "quadrupole_splitting_mm_per_s": -0.52, "Vzz_1e21_V_per_m2": -3.34, "asymmetry": 0, "Vzz_axis": "along c"}}}, "ground_state": {"method": "r²SCAN", "program": "dft", "energy_above_hull_meV_per_atom": 24, "magnetic_order": "none"}, "notes_on_the_results": {"notes": ["The parameters are for atoms at rest. Velocities are for the γ ray of 73 keV. The splitting has the sign of eQVzz, for the ground level's tabulated quadrupole moment Q of +751 mb (Stone, IAEA, INDC(NDS)-0833, 2021).", "By Löwdin's projections in the DFT code, Ir's d orbitals hold 8.45 electrons, and dxy + dx²−y² − (dxz + dyz)/2 − dz² is −0.14, with z along the axis of Vzz. These counts move charge from anions to cations, so they compare only between sites with like neighbours, and to about 0.03 electron. A positive imbalance makes Vzz more positive, but uneven p orbitals, which aren't counted, often outweigh it.", "The isomer shift is against Ir metal, from the density at the nucleus by a straight line that is fitted to the measured shifts of 7 sites. So few sites make the known error itself unsure, and five of them are complex ions, which we calculated in salts of our own choice."]}, "run_times": {"this_property": ["r²SCAN single point with electric field gradients (8 atoms, 3,600 k-points): 48 s on 4 vCPUs (Intel Xeon).", "r²SCAN single point with electric field gradients on a coarser k-mesh as a check (8 atoms, 1,575 k-points): 38 s on 4 vCPUs (Intel Xeon).", "r²SCAN single point (8 atoms, 864 k-points): 18 s on 4 vCPUs (AMD EPYC).", "Together these used 6.9 vCPU-minutes."]}}